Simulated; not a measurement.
{"formula": "LiGaS2", "space_group": "Pna2_1", "property": "an insulator's quasiparticle gap, as photoemission measures it", "method": {"name": "G₀W₀, starting from the crystal as relaxed in r²SCAN", "program": "dft", "settings": {"start": "r²SCAN"}, "as_run": ["G₀W₀ from r²SCAN, by the DFT code, on the structure that r²SCAN relaxed in the DFT code, with the screening's full dependence on frequency and without spin–orbit coupling or phonons."], "by_quantity": ["band gap, least direct gap: G₀W₀ from r²SCAN"], "in_general": "One step of many-body perturbation theory corrects a starting functional's band edges for screened exchange and correlation. Excitons, phonons and spin–orbit coupling, which usually lower absorption edges, are left out. Started from r²SCAN it averaged 0.1 eV above 24 simple solids' measured gaps, and started from HSE06 0.3, scattering by 0.2. From r²SCAN, shallow filled d levels left gaps too narrow, by 1.4 eV in CuCl and 0.5 in ZnO, probably partly because our basis is incomplete. The DFT code calculates the quasiparticle levels. Our own scripts extrapolate them in plane waves and k-points, interpolate the corrections onto the crystal's denser bands, and for heavy atoms may estimate spin–orbit coupling from its effect in r²SCAN."}, "notes": ["G₀W₀ from r²SCAN, by the DFT code, on the structure that r²SCAN relaxed in the DFT code, with the screening's full dependence on frequency and without spin–orbit coupling or phonons."], "structure": {"cell": {"a": 6.532, "b": 7.87, "c": 6.244}, "sites": [["Li", "4a", 0.0854, 0.1224, 0], ["Ga", "4a", 0.0734, 0.626, 0.0037], ["S", "4a", 0.0663, 0.6163, 0.3699], ["S", "4a", 0.0944, 0.1363, 0.3892]], "relaxed_in": "r²SCAN", "starting_structure": "a measured one from the Crystallography Open Database"}, "values": {"band_gap_by_G₀W₀_from_r²SCAN_in_eV": 4.9, "least_direct_gap_by_G₀W₀_from_r²SCAN_in_eV": 4.9, "excess_of_the_least_direct_gap_over_the_band_gap_by_G₀W₀_from_r²SCAN_in_eV": 0}, "notes_on_the_results": {"notes": ["Band gap by G₀W₀: 4.90 eV, direct, at Γ.", "In r²SCAN, G₀W₀'s two edge states lie 3.66 eV apart. With bare exact exchange in place of r²SCAN's exchange and correlation they would lie 10.6 eV apart, so screening takes back 5.7 eV. The quasiparticles' weights Z are 0.78 at the top and 0.81 at the bottom.", "Convergence: 16 k-points, with the screening and the empty bands cut off at 100 eV, give an unconverged 4.87 eV. Extrapolating the mesh, from 8 and 16 points, changes that by 0.00 eV. Extrapolating the basis, by runs with harder PAW files and cutoffs of up to 260 eV on a coarser mesh, and by a remainder that is fitted to higher cutoffs in small cells, changes it by +0.03 eV. The numerical error is about ±0.05 eV, mostly from the basis.", "Spin–orbit coupling changes r²SCAN's gap by under 0.02 eV."], "on_the_method": {"caveats": ["The numerical error is about ±0.05 eV, mostly from the basis."], "uncertainty_of_the_calculation": {"band gap": "0.05 eV"}}}, "run_times": {"this_calculation": ["G₀W₀@r²SCAN quasiparticle energies with their ground state, 5 runs (16 atoms): from 7 s (2 k-points, 785 bands, 100 eV screening cutoff) to 72 s (16 k-points, 785 bands, 100 eV screening cutoff) on 4 vCPUs (AMD EPYC), summing to 2.7 min.", "G₀W₀@r²SCAN quasiparticle energies with their ground state (16 atoms, 2 k-points, 3,128 bands, 260 eV screening cutoff): 47 s on 16 vCPUs (AMD EPYC).", "r²SCAN single point with band energies (16 atoms, 36 k-points, bands at 2 k-points): 7 s on 4 vCPUs (AMD EPYC).", "r²SCAN+SOC single point with band energies (16 atoms, 36 k-points, with a search for the band edges over many further k-points): 31 s on 16 vCPUs (Intel Xeon).", "Together these used 32 vCPU-minutes."]}}